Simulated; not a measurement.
{"material": "amorphous Si₃N₄", "defect": "La in place of Si", "method": "These results are calculated by density functional theory, in the hybrid HSE06 unless a key names another functional. The film is modelled by 6 periodic cells, with no surface, which were chosen from 32 for a low energy, a wide gap and few dangling bonds. First learned NEP potentials quenched them from the melt at about 20 K/ps and a chosen density, with springs against gas molecules, and the learned PET-MAD-S 1.6 annealed those. r²SCAN then aged each by keeping whichever of over 100 local disturbances lowered it, and r²SCAN+rVV10 relaxed it to zero stress. Plain r²SCAN then relaxed its atoms once more. Each site is a random Si atom of a cell. The film only relaxes about the defect, and isn't melted or annealed with it, so an impurity that was there during growth may be bonded otherwise. Our plane-wave PAW DFT code relaxed each charge at fixed volume and spin, first in r²SCAN (500 eV) from distorted starts and from the neighbouring charges' structures, and then in HSE06 (450 eV) from the best of those, at Γ. Spin–orbit coupling and zero-point motion are left out. Charged cells have Kumagai and Oba's correction, and vertical levels that of Gake et al., both in our own code, with the film's dielectric constants from perturbation theory in r²SCAN, at Γ in one to three of its cells.", "known_error": "In our tests, mostly on vacancies, H and main-group guests in oxides and nitrides, a site's thermodynamic level in HSE06 moved by 0.05 eV in VASP at the same structures (root mean square), by 0.2 in a cell four times as large, and by 0.2 with 60% more starts, which moved a mean of six sites by 0.1. Most hardly moved, and a few by 1 eV or more. Those starts moved HSE06's vertical levels by 0.4 eV, and formation energies in both HSE06 and r²SCAN by 0.2, apart from two sites in Si₃N₄. Where we compared them, HSE06's gaps of such cells lay from about 1.5 eV under measured ones (SiO₂ and AlN) to about 1 over (Nb₂O₅), so whether a level near an edge is in a real film's gap isn't settled.", "check_against_measurements": "We found no measured level of an identified defect in an amorphous nitride. In HSE06, eleven vertical levels in amorphous oxides were 0.9 eV from measured absorption, photoemission and detrapping energies (root mean square), which misses our bar of 0.6, though an absorption also has the attraction that these leave out. The error in a change was 1.2 eV, against 2.1 for predicting none. HSE06's thermodynamic levels in two silicate glasses failed against redox potentials in melts: under 80% of pairs were in order, and changes were worse than predicting none. A melt compensates each charge and these cells don't, and the errors follow the defect's charge, by about 1 eV for each unit.", "definitions": "A level is the Fermi level at which two relaxed charges are equal in energy, whatever barrier lies between them. A vertical level keeps the atoms of its first charge, and has no attraction between electron and hole. Each method's edges are its own highest filled and lowest empty levels of the same cell with nothing added. They can be tail states, and they and the film's own traps can lie on the miscoordinated atoms that a fast quench leaves. U is the level at which a charge gains an electron less that at which it loses one. It is given only at sites where every carrier is on or beside the defect, and the spin on the La changes in both steps with no bond between anions made or broken, so its mean needn't be the difference of the mean levels. A carrier counts as spread if under about half of it lies in a sphere of 15 atoms' volume. So small a cell can't hold a shallow, hydrogen-like state. A state with no unpaired electron is spin-restricted. Each method has its own state of each charge, which is the lowest that it found, except that one with a spread carrier has to be 0.7 eV lower to count, and one with a carrier trapped elsewhere 0.5 eV. Charges that weren't tried can be lower, as the film itself can trap further carriers. A bond is any contact within 0.45 Å of the covalent radii's sum that no third atom bridges at over 80°. Formation energies have the Fermi level at the method's own valence edge, and exchange atoms with double hcp La and Si. They leave out what the glass itself gained, where undoing the defect shows a gain. If the La held all the change, its formal valence would be the charge plus 4. An atom's spin or share is that in its Voronoi cell.", "charges_tried": ["0", "−1"], "site": "5 of 6", "place_angstrom": [3.59, 2.8, 2.58], "bonds_of_the_Si_that_was_there_in_r2scan": "N at 1.72, N at 1.73, N at 1.73, N at 1.76 Å", "the_host_cells_atoms_by_number_of_bonds_in_r2scan": {"N": {"3": 62, "4": 2}, "Si": {"4": 46, "5": 2}}, "structure_before_relaxing_made_from_the_r2scan_host": {"lattice_angstrom": [[10.525, -0.231, 0.111], [-0.231, 10.888, -0.115], [0.111, -0.115, 10.634]], "positions_angstrom": {"N1": [6.14, 2.13, 5.63], "N2": [4.15, 8.65, 9.41], "N3": [0.0, 9.87, 6.11], "N4": [9.1, 1.1, 1.69], "N5": [2.66, 4.14, 2.03], "N6": [0.7, 3.73, 5.88], "N7": [0.6, 5.98, 2.21], "N8": [2.1, 9.37, 7.78], "N9": [10.3, 8.04, 4.06], "N10": [5.44, 8.87, 4.57], "N11": [0.12, 5.37, 7.87], "N12": [2.52, 6.54, 8.42], "N13": [10.25, 6.74, 10.46], "N14": [2.95, 8.1, 3.12], "N15": [2.86, 10.4, 5.28], "N16": [4.92, 2.4, 8.09], "N17": [0.61, 7.28, 6.35], "N18": [9.26, -0.08, 9.71], "N19": [9.66, 2.34, 9.97], "N20": [4.09, 3.38, 10.2], "N21": [3.01, 10.22, 1.38], "N22": [3.93, 6.18, 0.25], "N23": [1.98, 7.76, 0.43], "N24": [7.97, 9.68, 3.12], "N25": [8.22, 8.2, 5.68], "N26": [0.35, 0.19, 3.72], "N27": [6.12, 10.61, 1.55], "N28": [1.26, 1.12, 6.49], "N29": [5.15, 4.62, 6.05], "N30": [10.47, 2.83, 3.38], "N31": [7.03, 5.16, 3.85], "N32": [1.1, 1.26, 0.99], "N33": [8.49, 5.02, 9.68], "N34": [3.44, 2.35, 5.84], "N35": [2.41, 1.85, 3.49], "N36": [1.78, 5.57, 4.56], "N37": [8.13, 8.81, 0.47], "N38": [6.83, 9.54, 8.66], "N39": [6.42, 5.4, 0.99], "N40": [5.69, 7.95, 1.97], "N41": [5.95, 7.3, 7.39], "N42": [8.55, 3.98, 1.61], "N43": [3.24, 7.78, 5.89], "N44": [8.38, 3.35, 5.62], "N45": [6.32, 7.19, 10.03], "N46": [8.67, 6.76, 2.26], "N47": [4.72, 10.14, 7.23], "N48": [7.15, 2.58, 10.06], "N49": [4.84, 0.74, 3.73], "N50": [4.03, 1.66, 1.36], "N51": [7.44, 1.88, 3.26], "N52": [3.21, 0.65, 9.47], "N53": [7.64, 5.71, 6.67], "N54": [7.04, 10.66, 5.75], "N55": [5.97, 4.81, 8.76], "N56": [2.23, 3.36, 8.13], "N57": [9.67, 5.49, 4.77], "N58": [7.55, 1.21, 7.78], "N59": [4.93, 3.42, 3.47], "N60": [4.44, 6.27, 3.86], "N61": [1.66, 4.91, 10.36], "N62": [8.75, 7.65, 8.43], "N63": [0.15, 9.09, 1.59], "N64": [9.34, 1.27, 5.51], "Si65": [6.0, 5.54, 7.22], "Si66": [1.6, 10.38, 6.49], "Si67": [8.34, 9.19, 9.41], "Si68": [9.95, 9.41, 3.14], "Si69": [3.11, 4.68, 0.42], "Si70": [2.07, 8.8, 1.75], "Si71": [3.39, 1.04, 4.69], "Si72": [2.76, 0.76, 0.57], "Si73": [5.68, 3.25, 9.38], "Si74": [6.94, 5.61, 9.91], "Si75": [6.44, 10.62, 7.35], "Si76": [1.4, 4.75, 3.05], "Si77": [4.68, 0.23, 2.08], "Si78": [8.56, 3.54, 10.53], "Si79": [7.62, 5.35, 2.2], "Si80": [7.73, 0.42, 2.46], "Si81": [8.31, 1.43, 9.26], "Si82": [0.03, 0.45, 5.46], "Si83": [3.52, 10.02, 8.53], "Si84": [10.05, 1.04, 0.24], "Si85": [0.92, 6.4, 0.55], "Si86": [4.72, 7.88, 3.34], "Si87": [3.43, 2.38, 8.95], "Si88": [5.4, 6.75, 0.8], "Si89": [5.9, 2.08, 3.99], "Si90": [7.67, 7.37, 7.05], "Si91": [4.92, 2.91, 6.47], "Si92": [7.75, 1.63, 6.09], "Si93": [7.14, 9.31, 4.81], "Si94": [3.21, 7.25, 9.87], "Si95": [9.61, 6.15, 8.97], "Si96": [9.91, 2.84, 5.18], "Si97": [9.41, 7.81, 1.01], "Si98": [4.15, 9.3, 5.74], "Si99": [8.1, 4.95, 5.23], "Si100": [0.47, 5.53, 5.91], "Si101": [5.34, 4.91, 4.3], "Si102": [8.87, 2.61, 2.54], "Si103": [2.08, 7.7, 7.17], "Si104": [0.91, 1.52, 2.78], "Si105": [9.96, 6.51, 3.39], "Si106": [2.89, 6.87, 4.43], "Si107": [6.92, 9.07, 1.65], "Si108": [1.61, 4.97, 8.63], "Si109": [10.02, 8.13, 5.72], "Si110": [5.72, 8.21, 8.82], "Si111": [1.89, 2.71, 6.55], "La112": [3.59, 2.8, 2.58]}}, "gap_in_hse06_ev": 4.1, "gap_in_r2scan_ev": 3.12, "levels": [{"charges": "0/−1", "above_valence_edge_in_hse06_ev": 0.92, "below_conduction_edge_in_hse06_ev": 3.19, "above_valence_edge_in_r2scan_ev": 0.31, "notes_on_hse06": ["Here a carrier lies mainly on the film's atoms beyond the defect's first neighbours at charge 0, in a trap that the film has anyway or that the defect made."]}], "states_in_hse06": [{"charge": "0", "unpaired_electrons": 1, "carriers": "some trapped elsewhere in the film", "lowest_of_the_charges_tried_at_fermi_levels": "below 0.92 eV", "formation_energy_in_r2scan_ev": 3.53, "bonds_of_the_added_La": "N at 2.21, N at 2.24, N at 2.51, N at 2.61, N at 2.68, N at 2.73, N at 2.96, N at 3.11 Å", "atoms_with_most_spin": [{"atom": "N35", "spin": 0.8, "from_the_added_atom_angstrom": 3.8, "bonds": "Si at 1.70, Si at 1.72 Å"}], "unpaired_electrons_tried_in_either_method": [1], "starts": {"HSE06": 3, "r²SCAN": 8}, "largest_force_ev_per_angstrom": 0.015, "relaxed_positions_of_atoms_that_moved_over_0.15_angstrom": {"N1": [6.08, 1.96, 5.77], "N5": [3.04, 4.46, 1.99], "N21": [2.88, 10.16, 1.44], "N22": [3.99, 6.2, 0.05], "N26": [0.19, 0.15, 3.73], "N30": [10.26, 2.62, 3.4], "N31": [7.08, 5.36, 3.89], "N35": [2.29, 1.79, 3.42], "N42": [8.36, 3.89, 1.67], "N50": [4.13, 1.38, 1.03], "N51": [7.33, 1.76, 3.28], "N52": [3.07, 0.65, 9.38], "N59": [5.14, 3.47, 3.78], "N60": [4.52, 6.33, 4.01], "N64": [9.35, 1.31, 5.7], "Si73": [5.66, 3.26, 9.21], "Si76": [1.94, 5.11, 2.98], "Si89": [5.86, 2.01, 4.14], "Si101": [5.43, 4.97, 4.43], "Si102": [8.77, 2.51, 2.59], "Si104": [0.75, 1.47, 2.76], "Si106": [2.99, 6.94, 4.56], "La112": [5.34, 3.14, 1.58]}}, {"charge": "−1", "unpaired_electrons": 0, "lowest_of_the_charges_tried_at_fermi_levels": "above 0.92 eV", "formation_energy_in_r2scan_ev": 3.84, "correction_included_in_hse06_ev": -0.05, "bonds_of_the_added_La": "N at 2.20, N at 2.23, N at 2.51, N at 2.64, N at 2.65, N at 2.76, N at 2.97, N at 3.15 Å", "unpaired_electrons_tried_in_either_method": [0], "starts": {"HSE06": 1, "r²SCAN": 6}, "largest_force_ev_per_angstrom": 0.02, "relaxed_positions_of_atoms_that_moved_over_0.15_angstrom": {"N1": [6.1, 1.95, 5.78], "N4": [8.94, 1.04, 1.62], "N5": [3.05, 4.47, 1.99], "N22": [3.99, 6.21, 0.04], "N26": [0.18, 0.16, 3.72], "N30": [10.24, 2.64, 3.38], "N31": [7.09, 5.35, 3.9], "N35": [2.27, 1.81, 3.44], "N42": [8.35, 3.89, 1.66], "N50": [4.19, 1.33, 0.95], "N51": [7.33, 1.75, 3.28], "N52": [3.05, 0.65, 9.37], "N59": [5.14, 3.46, 3.8], "N60": [4.52, 6.32, 4.02], "N64": [9.35, 1.31, 5.68], "Si71": [3.28, 1.15, 4.52], "Si73": [5.66, 3.26, 9.23], "Si76": [1.91, 5.04, 2.99], "Si89": [5.86, 1.99, 4.15], "Si101": [5.44, 4.96, 4.44], "Si102": [8.76, 2.5, 2.57], "Si106": [2.98, 6.93, 4.55], "La112": [5.3, 3.12, 1.6]}}]}